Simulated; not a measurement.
{"series": "Ions by the loss of X from BEt2X, in the gas", "what_changes": "the ligand X", "about": "These values are gathered from the members' own records, and the series may have further members that aren't given here. A pair of members is compared in the methods that have both. The methods disagree on it if two put it in opposite orders, each by more than any stated margin, and it's otherwise too close to tell if one is within that margin. Signs are counted likewise. A percentage is null where the mean size is within the margin. Agreement between methods doesn't show that they're right.", "quantities": [{"quantity": "the threshold at 0 K of dissociative attachment, with the electron on what is lost, in eV", "methods_and_checks": ["A threshold is the least energy that an electron has to bring for the parts at rest, with no barrier or resonance calculated, and a negative one means that the step gives out energy. Single points in PySCF, in a triple-zeta basis with diffuse functions (quadruple zeta for CCSD(T)), on ωB97X-D3(BJ) structures, with a shared spin–orbit shift and, unless the value is vertical, zero-point energy. A member may never have been made. Each ion has the lowest form that any start reached. Other isomers weren't searched for, and may lie lower. Thresholds of attachment aren't checked against measurements."], "members": [{"member": "e⁻ + BHEt2 → BEt2 + H⁻ (X = H)", "ωB97M-V": 3.69, "PBE0-D3(BJ)": 3.63, "r²SCAN-D4": 3.51, "B2GP-PLYP-D3(BJ)": 3.82, "CCSD(T)": 3.69}, {"member": "e⁻ + BEt3 → BEt2 + C2H5⁻ (X = Et)", "ωB97M-V": 4.56, "PBE0-D3(BJ)": 4.48, "r²SCAN-D4": 4.33, "B2GP-PLYP-D3(BJ)": 4.49, "CCSD(T)": 4.48}, {"member": "e⁻ + BEt2Cl → BEt2 + Cl⁻ (X = Cl)", "ωB97M-V": 1.86, "PBE0-D3(BJ)": 1.77, "r²SCAN-D4": 1.67, "B2GP-PLYP-D3(BJ)": 1.79, "CCSD(T)": 1.83}], "agreement": {"margin": 0.05, "all methods": {"on_each_member's_sign": {"agree": 3, "disagree": 0}, "on_each_pair's_order": {"agree": 3, "disagree": 0}}, "PBE0-D3(BJ) against ωB97M-V": {"on_each_member's_sign": {"agree": 3, "disagree": 0}, "on_each_pair's_order": {"agree": 3, "disagree": 0}, "mean_difference": -0.0767, "mean_absolute_difference_as_percent_of_the_mean_size": 2.3, "mean_absolute_difference_in_changes_between_members_as_percent_of_their_mean_size": 1.1}, "r²SCAN-D4 against ωB97M-V": {"on_each_member's_sign": {"agree": 3, "disagree": 0}, "on_each_pair's_order": {"agree": 3, "disagree": 0}, "mean_difference": -0.2, "mean_absolute_difference_as_percent_of_the_mean_size": 5.9, "mean_absolute_difference_in_changes_between_members_as_percent_of_their_mean_size": 1.9}, "B2GP-PLYP-D3(BJ) against ωB97M-V": {"on_each_member's_sign": {"agree": 3, "disagree": 0}, "on_each_pair's_order": {"agree": 3, "disagree": 0}, "mean_difference": -0.00333, "mean_absolute_difference_as_percent_of_the_mean_size": 2.7, "mean_absolute_difference_in_changes_between_members_as_percent_of_their_mean_size": 7.4}, "CCSD(T) against ωB97M-V": {"on_each_member's_sign": {"agree": 3, "disagree": 0}, "on_each_pair's_order": {"agree": 3, "disagree": 0}, "mean_difference": -0.0367, "mean_absolute_difference_as_percent_of_the_mean_size": 1.1, "mean_absolute_difference_in_changes_between_members_as_percent_of_their_mean_size": 3.0}}}, {"quantity": "the threshold at 0 K of dissociative ionisation, in eV", "methods_and_checks": ["A threshold is the least energy that an electron has to bring for the parts at rest, with no barrier or resonance calculated, and a negative one means that the step gives out energy. Single points in PySCF, in a triple-zeta basis with diffuse functions (quadruple zeta for CCSD(T)), on ωB97X-D3(BJ) structures, with a shared spin–orbit shift and, unless the value is vertical, zero-point energy. A member may never have been made. Each ion has the lowest form that any start reached. Other isomers weren't searched for, and may lie lower. The check that follows covers only the members that are marked as within it. On 16 measured thresholds of dissociative ionisation (of halomethanes, three hydrides and three carbonyls), ωB97M-V is off by a mean of 0.25 eV (2.1%), which passes the limit of 3% that was set beforehand, as do its trends."], "members": [{"member": "e⁻ + BHEt2 → BEt2⁺ + H + 2 e⁻ (X = H)", "ωB97M-V": 10.19, "PBE0-D3(BJ)": 10.13, "r²SCAN-D4": 10.16, "B2GP-PLYP-D3(BJ)": 10.17, "CCSD(T)": 10.34}, {"member": "e⁻ + BEt3 → BEt2⁺ + C2H5 + 2 e⁻ (X = Et)", "ωB97M-V": 10.06, "PBE0-D3(BJ)": 10.01, "r²SCAN-D4": 9.85, "B2GP-PLYP-D3(BJ)": 9.99, "CCSD(T)": 10.19}, {"member": "e⁻ + BEt2Cl → BEt2⁺ + Cl + 2 e⁻ (X = Cl)", "ωB97M-V": 11.18, "PBE0-D3(BJ)": 11.21, "r²SCAN-D4": 11.21, "B2GP-PLYP-D3(BJ)": 11.13, "CCSD(T)": 11.28}], "agreement": {"margin": 0.05, "all methods": {"on_each_member's_sign": {"agree": 3, "disagree": 0}, "on_each_pair's_order": {"agree": 3, "disagree": 0}}, "PBE0-D3(BJ) against ωB97M-V": {"on_each_member's_sign": {"agree": 3, "disagree": 0}, "on_each_pair's_order": {"agree": 3, "disagree": 0}, "mean_difference": -0.0267, "mean_absolute_difference_as_percent_of_the_mean_size": 0.4, "mean_absolute_difference_in_changes_between_members_as_percent_of_their_mean_size": 8.0}, "r²SCAN-D4 against ωB97M-V": {"on_each_member's_sign": {"agree": 3, "disagree": 0}, "on_each_pair's_order": {"agree": 3, "disagree": 0}, "mean_difference": -0.07, "mean_absolute_difference_as_percent_of_the_mean_size": 0.9, "mean_absolute_difference_in_changes_between_members_as_percent_of_their_mean_size": 21.4}, "B2GP-PLYP-D3(BJ) against ωB97M-V": {"on_each_member's_sign": {"agree": 3, "disagree": 0}, "on_each_pair's_order": {"agree": 3, "disagree": 0}, "mean_difference": -0.0467, "mean_absolute_difference_as_percent_of_the_mean_size": 0.4, "mean_absolute_difference_in_changes_between_members_as_percent_of_their_mean_size": 4.5}, "CCSD(T) against ωB97M-V": {"on_each_member's_sign": {"agree": 3, "disagree": 0}, "on_each_pair's_order": {"agree": 3, "disagree": 0}, "mean_difference": 0.127, "mean_absolute_difference_as_percent_of_the_mean_size": 1.2, "mean_absolute_difference_in_changes_between_members_as_percent_of_their_mean_size": 4.5}}}, {"quantity": "the threshold at 0 K of dissociative attachment, with the electron on what remains, in eV", "methods_and_checks": ["A threshold is the least energy that an electron has to bring for the parts at rest, with no barrier or resonance calculated, and a negative one means that the step gives out energy. Single points in PySCF, in a triple-zeta basis with diffuse functions (quadruple zeta for CCSD(T)), on ωB97X-D3(BJ) structures, with a shared spin–orbit shift and, unless the value is vertical, zero-point energy. A member may never have been made. Each ion has the lowest form that any start reached. Other isomers weren't searched for, and may lie lower. Thresholds of attachment aren't checked against measurements."], "members": [{"member": "e⁻ + BHEt2 → BEt2⁻ + H (X = H)", "ωB97M-V": 4.17, "PBE0-D3(BJ)": 4.11, "r²SCAN-D4": 4.11, "B2GP-PLYP-D3(BJ)": 4.15, "CCSD(T)": 4.04}, {"member": "e⁻ + BEt3 → BEt2⁻ + C2H5 (X = Et)", "ωB97M-V": 4.04, "PBE0-D3(BJ)": 3.98, "r²SCAN-D4": 3.81, "B2GP-PLYP-D3(BJ)": 3.97, "CCSD(T)": 3.89}, {"member": "e⁻ + BEt2Cl → BEt2⁻ + Cl (X = Cl)", "ωB97M-V": 5.17, "PBE0-D3(BJ)": 5.18, "r²SCAN-D4": 5.17, "B2GP-PLYP-D3(BJ)": 5.12, "CCSD(T)": 4.98}], "agreement": {"margin": 0.05, "all methods": {"on_each_member's_sign": {"agree": 3, "disagree": 0}, "on_each_pair's_order": {"agree": 3, "disagree": 0}}, "PBE0-D3(BJ) against ωB97M-V": {"on_each_member's_sign": {"agree": 3, "disagree": 0}, "on_each_pair's_order": {"agree": 3, "disagree": 0}, "mean_difference": -0.0367, "mean_absolute_difference_as_percent_of_the_mean_size": 1.0, "mean_absolute_difference_in_changes_between_members_as_percent_of_their_mean_size": 6.2}, "r²SCAN-D4 against ωB97M-V": {"on_each_member's_sign": {"agree": 3, "disagree": 0}, "on_each_pair's_order": {"agree": 3, "disagree": 0}, "mean_difference": -0.0967, "mean_absolute_difference_as_percent_of_the_mean_size": 2.2, "mean_absolute_difference_in_changes_between_members_as_percent_of_their_mean_size": 20.4}, "B2GP-PLYP-D3(BJ) against ωB97M-V": {"on_each_member's_sign": {"agree": 3, "disagree": 0}, "on_each_pair's_order": {"agree": 3, "disagree": 0}, "mean_difference": -0.0467, "mean_absolute_difference_as_percent_of_the_mean_size": 1.0, "mean_absolute_difference_in_changes_between_members_as_percent_of_their_mean_size": 4.4}, "CCSD(T) against ωB97M-V": {"on_each_member's_sign": {"agree": 3, "disagree": 0}, "on_each_pair's_order": {"agree": 3, "disagree": 0}, "mean_difference": -0.157, "mean_absolute_difference_as_percent_of_the_mean_size": 3.5, "mean_absolute_difference_in_changes_between_members_as_percent_of_their_mean_size": 5.3}}}]}